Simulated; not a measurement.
{"material": "amorphous Hf₅₅Zr₄₅ oxide", "nominal_atomic_percent": {"Hf": 18.33, "O": 66.67, "Zr": 15.0}, "how_its_cells_were_made": "The learned potential PET-MAD-S 1.6 cooled 6 melts of about 100 atoms (starting temperature 4200 to 4400 K) at 93 to 98 K/ps, with its pressure corrected to DFT's, to 45% of their starting temperature, and then to 300 K in a few ps. VASP, in r²SCAN+rVV10 without spin, then relaxed each glass's atoms and volume at 0 K. Springs kept the hot anions from pairing. So fast a quench leaves more disorder than a real glass has, and the composition may really crystallise or unmix.", "cell": "Number 4 of 6. One cell's values scatter about the glass's.", "atoms_in_the_cell": {"Hf": 18, "O": 66, "Zr": 15}, "structure": {"method": "A learned potential's quench, last relaxed in r²SCAN+rVV10 by our DFT code.", "cubic_cell_side_angstrom": 10.874, "positions_angstrom": {"Hf": [[7.06, 0.42, 3.3], [8.14, 8.03, 2.57], [4.93, 0.13, 0.94], [3.04, 5.98, 3.61], [0.83, 3.75, 3.25], [7.54, 5.03, 1.38], [6.24, 5.87, 4.31], [2.47, 0.54, 8.84], [4.14, 7.34, 6.36], [10.38, 9.21, 7.67], [2.17, 3.02, 0.41], [1.65, 0.25, 1.76], [8.27, 3.16, 4.66], [5.4, 1.43, 6.09], [8.93, 6.27, 6.36], [1.18, 5.72, 6.45], [10.01, 9.74, 10.81], [5.36, 9.52, 8.48]], "O": [[8.92, 6.1, 2.42], [6.34, 9.94, 1.91], [0.93, 9.49, 0.85], [7.72, 7.3, 4.92], [2.79, 3.88, 2.34], [6.95, 2.52, 7.03], [3.55, 8.7, 7.86], [4.4, 10.76, 9.83], [9.11, 2.41, 9.14], [2.34, 8.11, 3.14], [9.93, 8.18, 9.46], [0.19, 4.25, 1.27], [9.52, 2.16, 6.43], [3.64, 0.79, 7.04], [8.97, 10.54, 6.37], [2.01, 4.44, 4.92], [8.87, 1.3, 3.85], [9.52, 10.63, 8.92], [8.58, 8.54, 0.69], [6.48, 0.09, 7.58], [5.78, 8.52, 6.69], [7.64, 4.8, 5.75], [1.59, 0.91, 10.66], [4.62, 7.2, 4.42], [3.79, 7.7, 10.34], [9.92, 3.95, 4.05], [3.4, 9.98, 1.63], [3.9, 1.93, 4.6], [3.49, 1.63, 1.46], [9.56, 0.6, 0.75], [0.58, 3.22, 9.87], [5.45, 4.3, 1.27], [6.41, 2.17, 4.41], [0.32, 9.56, 5.78], [5.97, 1.56, 1.95], [8.25, 9.62, 3.87], [0.61, 7.36, 7.65], [1.74, 3.87, 7.35], [4.46, 3.29, 6.95], [6.67, 6.29, 10.84], [0.97, 1.99, 4.71], [3.71, 6.47, 1.77], [1.29, 9.66, 8.84], [2.29, 7.07, 5.38], [4.62, 4.68, 4.0], [6.72, 8.63, 9.43], [3.19, 2.39, 9.47], [6.11, 10.63, 4.97], [7.83, 5.79, 8.15], [1.14, 1.42, 7.51], [10.27, 4.87, 7.14], [10.28, 8.06, 2.66], [1.24, 7.09, 0.01], [8.28, 3.24, 0.97], [0.62, 10.46, 3.42], [2.98, 4.75, 10.47], [9.16, 5.75, 10.8], [10.57, 6.71, 5.29], [6.54, 6.78, 2.54], [0.77, 2.09, 1.89], [1.05, 5.89, 2.98], [5.26, 4.84, 9.11], [5.41, 5.82, 6.43], [7.19, 4.28, 3.31], [8.69, 8.11, 7.18], [2.89, 6.14, 7.77]], "Zr": [[8.34, 1.07, 7.79], [7.45, 9.2, 5.77], [2.5, 2.38, 5.97], [8.15, 7.18, 9.68], [4.71, 3.02, 2.81], [4.73, 5.82, 0.14], [3.43, 4.15, 8.55], [0.65, 8.23, 4.16], [2.07, 7.73, 9.0], [10.62, 6.24, 1.3], [10.74, 3.06, 7.99], [6.4, 4.47, 7.5], [10.45, 0.49, 4.89], [2.64, 8.11, 1.17], [9.91, 2.52, 0.32]]}}, "density": {"method": "The volume that VASP's r²SCAN+rVV10 gave after the learned potential's quench.", "known_error": "It was 4% from the measured density (root mean square) in 45 oxide glasses and dense films.", "g_per_cm3": 7.28}, "thermal_conductivity": {"method": "Calculated by the harmonic theory of Allen and Feldman, in r²SCAN+rVV10 without spin, by our plane-wave PAW DFT code. That relaxed the cell's atoms again at its volume, to 0.003 eV/Å, and found its force constants by perturbation theory, at 500 eV and Γ. They were interpolated to 4×4×4 wavevectors, with the long-ranged forces of the Born charges. A mode's diffusivity sums its couplings to the others by the heat flux, and we gave that sum's delta function a Gaussian's standard deviation of 1.1 meV, which is four spacings of the lower half of the modes. The modes have Bose–Einstein statistics, and the structure is frozen at every temperature. Anharmonicity, the long free paths of sound waves, any electrons' heat and a film's interfaces are left out.", "known_error": "It usually reads low, and it failed its check on films. For about 55 bulk oxide glasses at room temperature, it gave a median 0.8 of the measured value, and 0.65 to 1.1 for eight in ten. About a quarter of those were measured as diffusivities, which we multiplied by our own heat capacities. For 19 oxide and nitride films the median was 0.8 too, but that range was 0.5 to 1.6, and it predicted the changes between one laboratory's films no better than assuming none. In–Zn and In–Ga–Zn oxides read 0.45 to 0.75, and no oxide of Hf or Zr could be checked. Other temperatures are nearly unchecked, and the cold values can be much lower still, as Si₃N₄'s was at 100 K.", "cautions": ["Some of these results are doubtful; see the notes after them."], "at_300_k_w_per_m_k": 0.817, "along_x_y_and_z_at_300_k_w_per_m_k": [0.827, 0.846, 0.779], "by_temperature_w_per_m_k": {"100 K": 0.39, "150 K": 0.551, "200 K": 0.671, "250 K": 0.756, "300 K": 0.817, "400 K": 0.893, "500 K": 0.934, "600 K": 0.959}, "notes_on_the_results": {"cautions": ["In this cell, some interpolated modes away from Γ are imaginary, and are left out."]}}, "dielectric_response": {"method": "Perturbation theory in r²SCAN+rVV10 by our DFT code, on a shifted 2×2×2 mesh, with the ions' part from the harmonic modes at Γ. One soft mode can dominate that part in a cell.", "known_error": "These weren't themselves checked against measurements. In 356 oxide cells both constants were a median 2% above those of a method in VASP, whose static constant erred by about 25% against measured oxides. That one was 1.6 to 1.8 times too high for five of nine films with much La or Zr, and only 0.4 to 0.6 of the four highest measured constants, those of Nb₂O₅, SrTa₂O₆, LaLuO₃ and a bismuth borate.", "electronic_dielectric_constant": 4.33, "static_dielectric_constant": 20.9, "mean_born_charges_e": {"Hf": 4.95, "O": -2.52, "Zr": 5.12}}, "run_times": ["r²SCAN+rVV10 relaxation, perturbation theory with a field and Allen–Feldman sums in our DFT code (99 atoms): 754 s on 16 vCPUs (AMD EPYC)."]}